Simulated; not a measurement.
{"subject": "Segregation of Ta to the coincidence interface of Rh(111) with N-terminated wurtzite AlN(000-1)", "series": ["Guests at the coincidence interface of Rh(111) with N-terminated wurtzite AlN(000-1), in which the guest changes", "Ta at the interfaces of Rh (fcc), in which the other material or the faces that meet changes"], "method": "Plane-wave PAW r²SCAN in our DFT code, at a cutoff of 510 eV, with no spin–orbit coupling, zero-point energy or entropy. The periodic cell has 156 sites and one guest for every 0.75 nm² of the interface, 9.3 Å from its images. Its size is fixed, and its second interface, whose atoms are held, is 15.3 Å away across the Rh. The learned potential PET-MAD proposed forms at the interface from 19 starts. r²SCAN relaxed 4 of those forms, mostly the likeliest to be lowest. The perfect crystal, in a cell of 108 sites, was searched likewise. The starts had the guest both on sites and in holes, and an atom that it replaces goes to the perfect crystal. A guest beside a vacancy wasn't tried, and a large one may lie lower there. Nor was it tried on the sites of the AlN or inside that, where it may lie lower. Relaxations ran to 0.015 eV/Å, looser than the program's default, on 6 k-points with a Gaussian smearing of 0.25 eV. Each energy is a single point on 30 k-points, at a smearing of 0.15 eV, with a search for lower electronic states, extrapolated to no smearing. In those the program solves a few k-points and interpolates to the rest, which isn't its default, and the search's trials take a coarser mesh. The other cells' meshes are about as dense. The other methods are such single points on r²SCAN's lowest structures, scaled to their own volume of Rh: PBEsol (480 eV, lengths × 0.9943) and RPBE (480 eV, lengths × 1.0142). Neighbours are an element's atoms up to 1.25 times as far as its nearest. A segregation energy is a form's energy less that of the guest's lowest form in the perfect crystal, so a negative one means that the interface binds it. Whether the guest would dissolve or precipitate isn't tested.", "known_errors": "In our tests on 6 cases at interfaces, twice the area moved the lowest segregation energy by 0.04 eV on average (8% of the mean size, and at most 0.11 eV), and the change in the work of separation by 0.07 eV on average (8% of the mean size, and at most 0.18 eV). Harder searches on other potentials found a form over 0.05 eV lower, in the bulk or at the interface, in none of 20 random cases, and on the faces in 4 of 20. None of those tests had a compound wire or SiO2. ", "lab_check": "Too few measurements could be compared to pass or fail our segregation energies at interfaces. Against the only one, a loosely measured enthalpy at Al's interface with Al₂O₃, r²SCAN bound the guest too weakly, by 57% of the measured size.", "clean_interface": {"method": "r²SCAN", "surface_cells_of_wire_and_partner": [4, 3], "angle_between_their_shortest_lattice_vectors_deg": 30.0, "wire_strain_percent": 0, "partner_principal_strains_percent": [-0.1, -0.1], "wire_thickness_A": 15.3, "partner_thickness_A": 10.3, "wire_atoms_in_a_full_layer": 12, "wire_atoms_added_at_the_interface": 0, "wires_outer_layers": [{"atoms": 12, "spacing_from_the_partners_first_layer_A": 2.05}], "pairs_across_the_interface": {"Rh-Al": {"shortest_A": 2.76, "within_3.16_A": {"pairs_per_nm2": 12.0, "mean_A": 2.76}}, "Rh-N": {"shortest_A": 2.16, "within_2.56_A": {"pairs_per_nm2": 12.0, "mean_A": 2.16}}}, "work_of_separation_J_m2": 3.17, "work_of_parting_one_layer_within_the_wire_J_m2": 4.23, "found_by": "learned potentials' searches over translations and the number of the wire's atoms, with the lowest forms relaxed in r²SCAN. The orientation and termination were chosen, and the interface was kept sharp."}, "in_the_perfect_crystal": [{"form": "in place of Rh", "r²SCAN": {"site_without_the_guest": {"neighbours": "12 Rh at a mean 2.69 Å", "Voronoi_volume_A3": 13.7}, "guest_to_neighbours_A": {"Rh": [2.69, 2.69, 2.69, 2.69, 2.69, 2.69, 2.69, 2.69, 2.69, 2.69, 2.69, 2.69]}, "guest_Voronoi_volume_A3": 13.7, "largest_move_of_the_host_A": 0.03, "guest_Bader_charge_e": 1.62, "guest_Hirshfeld_moment_muB": 0.0}, "PBEsol": {"guest_Hirshfeld_moment_muB": 0.0}, "RPBE": {"guest_Hirshfeld_moment_muB": 0.0}}], "at_the_interface": [{"form": "in place of Rh, 1.1 Å from the plane (the roomiest site)", "such_places_per_nm2": 4.0, "r²SCAN": {"site_without_the_guest": {"neighbours": "9 Rh at a mean 2.66 Å, 3 N at a mean 2.79 Å and 3 Al at a mean 3.21 Å", "Voronoi_volume_A3": 13.8}, "guest_off_that_site_A": 0.51, "guest_to_neighbours_A": {"N": [2.31, 2.31, 2.32], "Rh": [2.61, 2.61, 2.61, 2.83, 2.83, 2.84, 3.0, 3.0, 3.0], "Al": [2.89, 2.89, 2.89]}, "guest_Voronoi_volume_A3": 13.1, "largest_move_of_the_host_A": 0.12, "guest_Bader_charge_e": 1.87, "guest_Hirshfeld_moment_muB": 0.0, "segregation_energy_eV": -0.69}, "PBEsol": {"guest_Hirshfeld_moment_muB": 0.0}, "RPBE": {"guest_Hirshfeld_moment_muB": 0.0}}, {"form": "in place of Rh, 3.2 Å from the plane", "such_places_per_nm2": 4.0, "r²SCAN": {"site_without_the_guest": {"neighbours": "12 Rh at a mean 2.69 Å", "Voronoi_volume_A3": 13.7}, "guest_to_neighbours_A": {"Rh": [2.64, 2.64, 2.64, 2.65, 2.65, 2.65, 2.72, 2.72, 2.72, 2.77, 2.77, 2.77]}, "guest_Voronoi_volume_A3": 13.8, "largest_move_of_the_host_A": 0.07, "guest_Bader_charge_e": 1.64, "guest_Hirshfeld_moment_muB": 0.0, "segregation_energy_eV": -0.29}}, {"form": "in place of Rh, 3.2 Å from the plane", "such_places_per_nm2": 11.99, "r²SCAN": {"site_without_the_guest": {"neighbours": "12 Rh at a mean 2.68 Å", "Voronoi_volume_A3": 13.6}, "guest_to_neighbours_A": {"Rh": [2.59, 2.61, 2.65, 2.67, 2.68, 2.68, 2.69, 2.71, 2.73, 2.73, 2.73, 2.75]}, "guest_Voronoi_volume_A3": 13.7, "largest_move_of_the_host_A": 0.07, "guest_Bader_charge_e": 1.64, "guest_Hirshfeld_moment_muB": 0.0, "segregation_energy_eV": -0.29}}, {"form": "in place of Rh, 1.0 Å from the plane (the tightest site)", "such_places_per_nm2": 11.99, "r²SCAN": {"site_without_the_guest": {"neighbours": "1 N at a mean 2.16 Å, 9 Rh at a mean 2.69 Å and 3 Al at a mean 3.21 Å", "Voronoi_volume_A3": 13.4}, "guest_to_neighbours_A": {"N": [2.07], "Rh": [2.55, 2.63, 2.67, 2.67, 2.71, 2.73, 2.73, 2.83, 2.87]}, "guest_Voronoi_volume_A3": 13.4, "largest_move_of_the_host_A": 0.14, "guest_Bader_charge_e": 1.76, "guest_Hirshfeld_moment_muB": 0.0, "segregation_energy_eV": -0.09}}], "lowest_form": {"segregation_energy_eV": {"r²SCAN": -0.69, "PBEsol": -0.89, "RPBE": -0.58}, "agreement": "The methods agree on the sign. In r²SCAN, PBEsol and RPBE the interface binds the guest. They span 0.31 eV, or 35% of the largest.", "second_code": "On the same structures and the relaxations' k-points, VASP's r²SCAN differs from our DFT code's by +0.007 eV, or 1.0% of the value."}, "cohesion": {"method": "The cell is parted between its two materials by 13 Å of vacuum, with a dipole correction, and relaxed. The change in the work of separation is the guest's energy on the faces less that in its lowest form at the interface (Rice and Wang's measure), so a positive one strengthens it and a negative one embrittles it. This is ideal brittle parting, with no plasticity, and it matters only as far as the guest gathers there. r²SCAN relaxed 3 of the potential's forms on the faces. The two materials stay joined at the cell's second interface.", "lab_check": "This sort missed its lab check, of the sign of a guest's effect on adhesion. With the guest in the lowest form that counted on either face, r²SCAN (in some cases r²SCAN+rVV10) had the right sign in 12 of 13 cases where it lowers a measured adhesion, and in 6 of 11 where it raises one (3 of 11 before we found values on oxides' faces unsound, and stopped counting them). With the guest kept on the wire's face those were 9 of 13 and 9 of 11. Most of the measurements are loose, and a bare face can be far more reactive than a real one.", "doubts": ["Some of these results are doubtful; see the notes after them."], "with_the_guest_on_the_face_of_the_wire": {"form": "in place of Rh, 2.1 Å beneath the outermost plane of the face of Rh", "r²SCAN": {"site_without_the_guest": {"neighbours": "12 Rh at a mean 2.68 Å", "Voronoi_volume_A3": 13.5}, "guest_to_neighbours_A": {"Rh": [2.62, 2.62, 2.62, 2.67, 2.67, 2.68, 2.68, 2.68, 2.68, 2.75, 2.75, 2.75]}, "guest_Voronoi_volume_A3": 13.6, "largest_move_of_the_host_A": 0.05, "guest_Bader_charge_e": 1.66, "guest_Hirshfeld_moment_muB": 0.02, "change_in_work_function_eV": -0.05, "segregation_energy_eV": -0.41}, "PBEsol": {"guest_Hirshfeld_moment_muB": 0.0}, "RPBE": {"guest_Hirshfeld_moment_muB": 0.0}, "change_in_work_of_separation_eV_per_guest": {"r²SCAN": 0.28, "PBEsol": 0.48, "RPBE": 0.19}, "at_this_coverage": {"r²SCAN": {"J_m2": 0.06, "percent_of_the_clean_work": 1.9}}, "agreement": "The methods agree on the sign. In r²SCAN, PBEsol and RPBE it raises the work of this parting, which isn't the easiest. They span 0.29 eV, or 60% of the largest."}, "with_the_guest_on_the_face_of_the_other_material": {"form": "added, 1.1 Å beyond the outermost plane of the face of AlN", "r²SCAN": {"guest_to_neighbours_A": {"N": [1.9, 1.9, 1.9]}, "largest_move_of_the_host_A": 0.36, "guest_Bader_charge_e": 2.1, "guest_Hirshfeld_moment_muB": 0.4, "change_in_work_function_eV": -0.82, "segregation_energy_eV": -1.31}, "PBEsol": {"guest_Hirshfeld_moment_muB": 0.19}, "RPBE": {"guest_Hirshfeld_moment_muB": 0.36}, "change_in_work_of_separation_eV_per_guest": {"r²SCAN": -0.62, "PBEsol": -1.72, "RPBE": -1.25}, "at_this_coverage": {"r²SCAN": {"J_m2": -0.13, "percent_of_the_clean_work": -4.2}}, "agreement": "The methods agree on the sign. In r²SCAN, PBEsol and RPBE it lowers the work of separation of the interface. They span 1.10 eV, or 64% of the largest."}, "notes_on_the_results": {"doubts": ["In r²SCAN, PBEsol and RPBE, on the faces, the cell without the guest is magnetic, and the guest can change its moments."]}}, "structure": {"about": "The lowest form at the interface, relaxed in r²SCAN, in Å, from the guest outwards. The interface is normal to z.", "cell": [[8.062, 4.655, 0.0], [-8.062, 4.655, 0.0], [0.0, 0.0, 25.619]], "atoms": "Ta 0.00 0.00 0.00; N -0.85 1.48 1.56; N -0.85 -1.47 1.56; N 1.71 0.00 1.57; Rh -1.27 2.23 -0.47; Rh 2.56 -0.01 -0.47; Rh -1.29 -2.21 -0.47; Rh -2.80 -0.01 -0.43; Rh 1.39 2.43 -0.43; Rh 1.41 -2.42 -0.43; Al -1.84 0.00 2.23; Al 0.93 1.60 2.23; Al 0.93 -1.60 2.23; Rh -1.34 0.73 -2.59; Rh 0.04 -1.53 -2.59; Rh 1.30 0.79 -2.59; N -3.56 0.00 1.62; N 1.79 3.09 1.62; N 1.79 -3.09 1.62; Rh -2.69 -1.54 -2.61; Rh 0.01 3.10 -2.61; Rh 2.68 -1.56 -2.61; Al -1.78 3.09 2.09; Al -1.78 -3.09 2.09; Al 3.57 0.00 2.09; N -1.78 0.00 4.09; N 0.90 -1.55 4.09; N 0.90 1.55 4.09; Rh 4.09 2.23 -0.43; Rh 4.09 -2.23 -0.43; Rh -1.35 -3.84 -2.62; Rh -2.65 3.09 -2.62; Rh 4.00 0.75 -2.62; Rh -4.04 0.81 -2.62; N 4.46 -1.58 1.60; Al -0.90 -1.56 4.67; N 4.47 1.58 1.60; Al -0.90 1.56 4.67; Al 1.81 0.00 4.67; Rh -1.34 -0.77 -4.80; Rh 0.00 1.55 -4.80; Rh 1.34 -0.78 -4.80; Al -4.48 1.54 2.15; Al -4.48 -1.54 2.15; N -1.78 -3.09 4.02; N -1.78 3.09 4.02; N 3.58 0.00 4.02; Rh -5.37 0.00 -0.52; Rh 5.37 0.00 -0.53; Rh -2.69 1.55 -4.81; Rh 0.00 -3.11 -4.81; Rh 2.69 1.56 -4.81; Al -3.59 0.00 4.66; Al 1.80 3.11 4.66; Al 1.80 -3.11 4.66; Rh -5.34 -1.56 -2.62; N -4.48 1.54 4.06; N -4.48 -1.54 4.06; Rh -2.68 -3.10 -4.81; Rh -1.34 3.87 -4.81; Rh 4.03 -0.77 -4.81; Rh -4.03 -0.77 -4.81; Al 4.48 -1.55 4.62; Al 4.48 1.55 4.62; N -0.89 -1.55 6.56; N -0.89 1.56 6.56; N 1.80 0.00 6.56; Rh 0.00 0.00 -6.99; Rh -6.74 0.75 -2.62; Al -1.79 0.00 7.14; Al 0.90 -1.55 7.14; Al 0.90 1.56 7.15; N 7.20 0.00 1.60; Rh -5.37 1.55 -4.81; Al -7.15 0.00 2.15; N -3.58 0.00 6.55; N 1.80 -3.10 6.55; N 1.80 3.11 6.55; Rh -2.68 0.00 -7.00; Rh 1.35 -2.32 -7.00; Rh 1.34 2.33 -7.00; Rh -1.34 -2.32 -7.00; Rh -1.34 2.33 -7.00; Rh 2.69 0.00 -7.00; Rh 7.95 0.00 -0.43; Al -1.79 -3.11 7.14; Al -1.79 3.11 7.14; Al 3.59 0.00 7.14; N 4.49 -1.55 6.53; N 4.49 1.55 6.53; N -7.15 0.00 4.06; Rh -6.72 -0.78 -4.81; Rh 0.00 -4.65 -6.99; Rh -4.03 2.33 -6.99; Rh 4.03 2.33 -6.99; Al 7.17 0.00 4.62; Al -4.47 -1.56 7.14; Al -4.47 1.56 7.14; Rh 5.38 0.00 -7.00; Rh -5.37 0.00 -7.01; N -1.79 0.00 9.04; N 0.90 -1.56 9.04; N 0.91 1.56 9.04; Rh -1.34 0.77 -9.19; Rh 0.01 -1.55 -9.19; Rh 1.34 0.78 -9.19; N 7.17 0.00 6.53; Rh -2.69 -1.55 -9.20; Rh 0.00 3.11 -9.20; Rh 2.69 -1.55 -9.20; N -1.78 -3.10 9.04; N -1.78 3.10 9.04; N 3.58 0.00 9.04; Al -0.88 -1.53 9.67; Al -0.88 1.53 9.67; Al 1.78 0.00 9.67; Rh -1.34 -3.87 -9.19; Rh -2.68 3.10 -9.19; Rh 4.03 0.77 -9.19; Rh -4.03 0.78 -9.20; Al -7.17 0.00 7.14; N -4.47 -1.56 9.04; N -4.47 1.56 9.04; Al -3.60 0.00 9.67; Al 1.81 -3.12 9.67; Al 1.81 3.12 9.67; Rh -5.37 -1.55 -9.20; Al 4.50 -1.53 9.67; Al 4.50 1.54 9.67; Rh -6.72 0.77 -9.20; Rh -1.33 -0.79 -11.38; Rh 1.35 -0.76 -11.38; Rh -0.02 1.55 -11.38; N -7.17 0.00 9.04; Rh -2.68 1.55 -11.37; Rh 0.00 -3.10 -11.37; Rh 2.69 1.55 -11.37; Rh 0.01 0.00 12.01; Al 7.15 0.00 9.67; Rh -4.02 -0.76 -11.38; Rh 2.67 -3.10 -11.38; Rh 1.36 3.86 -11.38; Rh 4.05 -0.79 -11.38; Rh -2.68 0.00 12.06; Rh 1.35 -2.32 12.06; Rh -1.34 -2.33 12.06; Rh 1.35 2.32 12.06; Rh -1.34 2.33 12.06; Rh 2.70 0.00 12.06; Rh 5.36 1.55 -11.38; Rh -4.02 2.32 12.06; Rh -4.03 -2.32 12.06; Rh -5.37 0.00 12.01; Rh 5.38 0.00 12.01; Rh 6.73 -0.76 -11.38; Rh -8.05 0.00 12.06"}, "run_times": ["relaxations with the learned potential PET-MAD, which propose the guest's sites, 3 runs (108 to 156 atoms): 176 to 293 s each on 16 vCPUs (AMD EPYC).", "r²SCAN relaxation in our DFT code, 10 runs (108 to 156 atoms): 135 to 1,135 s each on 8 vCPUs (AMD EPYC, Intel Xeon).", "r²SCAN single point, with a search for lower electronic states, in our DFT code, 2 runs (108 to 156 atoms): 35 to 165 s each on one H200.", "r²SCAN single point, with a search for lower electronic states, in our DFT code, 6 runs (108 to 156 atoms): 391 to 1,089 s each on 16 vCPUs (AMD EPYC, Intel Xeon).", "PBEsol stresses of the perfect crystal, for its lattice, in our DFT code (1 atoms): 6 s on 16 vCPUs (AMD EPYC).", "PBEsol single point, with a search for lower electronic states, in our DFT code, 2 runs (108 to 156 atoms): 143 to 484 s each on 16 vCPUs (AMD EPYC, Intel Xeon).", "PBEsol single point, with a search for lower electronic states, in our DFT code, 4 runs (108 to 157 atoms): 25 to 171 s each on one H100.", "RPBE stresses of the perfect crystal, for its lattice, in our DFT code (1 atoms): 5 s on 16 vCPUs (AMD EPYC).", "RPBE single point, with a search for lower electronic states, in our DFT code, 2 runs (108 to 156 atoms): 590 to 730 s each on 16 vCPUs (Intel Xeon).", "RPBE single point, with a search for lower electronic states, in our DFT code, 3 runs (108 to 156 atoms): 24 to 33 s each on one H200.", "PBEsol single point, with a search for lower electronic states, in our DFT code, 2 runs (156 atoms): 25 to 29 s each on one H200.", "r²SCAN relaxation in our DFT code (156 atoms): 34 s on one H200.", "r²SCAN relaxation in our DFT code (157 atoms): 2,538 s on 16 vCPUs (Intel Xeon 6975P-C).", "r²SCAN relaxation in our DFT code, in which at least one calculation stopped for want of memory, 2 runs: 1,195 to 2,941 s each on 16 vCPUs (Intel Xeon).", "r²SCAN relaxation in our DFT code, 3 runs (156 atoms): 47 to 84 s each on one H100.", "r²SCAN single point, with a search for lower electronic states, in our DFT code, 3 runs (156 to 157 atoms): 96 to 248 s each on one H100.", "RPBE single point, with a search for lower electronic states, in our DFT code, 3 runs (156 to 157 atoms): 64 to 117 s each on one H100."]}